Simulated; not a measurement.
{"formula": "Mn3RhS6", "space_group": "R-3", "property": "Bader charges", "method": {"name": "r²SCAN, with Bader's analysis of the density", "program": "our DFT code", "known_error": "In our tests on over 100 crystals, our DFT code's and VASP's mean charges of an element differed by 0.01 e in the median, and by about 0.3 e at most, in perchlorates, where our DFT code's match a calculation with all the electrons."}, "notes": ["A Bader charge is not an oxidation state: in a salt it's usually smaller, and in an alloy it also counts how the atoms share the space.", "Our own script averages the atoms' charges, and gives any maximum of the density on a bond between two like atoms of a non-metal or metalloid to those atoms.", "Electrons between the atoms, as in an electride, count as an atom's unless the density has a maximum there.", "The remaining notes are on the crystal's structure and ground state.", "Without a U, r²SCAN can turn an insulating sulfide or selenide with moments into a metal, as r²SCAN did GaV₄S₈ in our tests, though most such metals had no gap in HSE06 either.", "r²SCAN can give a metal moments that are too large, or that the real one lacks, and can choose the wrong order."], "caution": "The crystal's structure or ground state is in some doubt; see the notes after the results.", "values": {"mean_charges_e": {"Mn": 1.31, "Rh": 0.59, "S": -0.75}, "mean_basin_volumes_Å3": {"Mn": 9.7, "Rh": 14.0, "S": 21.9}}, "structure": {"cell": {"a": 6.02, "c": 16.695}, "sites": [["Mn", "3a", 0, 0, 0], ["Mn", "6c", 0, 0, 0.3256], ["Rh", "3b", 0, 0, 0.5], ["S", "18f", -0.0129, 0.3363, 0.7473]], "relaxed_in": "r²SCAN", "starting_structure": "a calculated one from the Alexandria database"}, "ground_state": {"method": "r²SCAN", "program": "our DFT code", "energy_above_hull_meV_per_atom": 85, "magnetic_order": "antiferromagnetic", "kind_of_order_is_decided_in_this_method": false}, "notes_on_the_results": {"notes": ["The remaining notes are on the crystal's structure and ground state.", "The magnetic order is undecided, since the lowest states are too close to rank with confidence.", "In its magnetic order, a distortion strains the crystal by up to 1.5%, which is averaged out in the structure that is given."]}, "run_times": {"this_property": ["Our DFT code, r²SCAN single point with Bader charges (20 atoms, 256 k-points, spin-polarised): 2.3 min on 16 vCPUs (AMD EPYC)."]}}